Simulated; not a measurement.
{"formula": "PdPtBi", "space_group": "C2/m", "property": "orbital make-up of the electronic states", "method": {"name": "r²SCAN, with Löwdin's projections of the states", "program": "our DFT code", "known_error": "In our tests on 61 crystals, our DFT code and VASP agreed within 0.05 eV on a centre and 1 point on a share nine times in ten, but another choice of orbitals often changes a share by 10 to 60% of itself, and typically moves a centre by 0.1 eV, or by 0.3 for an early metal's d and 0.7 for a metal's p."}, "notes": ["Our DFT code projects the states on free atoms' orbitals, made orthogonal by Löwdin's method, and our own script averages over energy, so counts and shares are approximate.", "A shell's centre is the mean energy of the middle 80% of its filled states, over all its element's atoms, and its marks are the means around their 10% and 90% points. Its count includes its share of the bonds, so a formally empty shell has one too.", "Energies are from the Fermi level, and states are counted down to −12 eV, or −17 for Bi 6s and Bi 6p. A shell may have gaps between its marks, so its centre is a mean and needn't be a level. Weight in a distant band can pull a mark far out, and the centre too.", "Densities of states are of both spins, and are converged to about 5%, except beside narrow peaks and in dips. Those at the Fermi level are averaged over about 0.1 eV, so beside a steep edge they take in its tail.", "The rest of the states lies in shells that aren't named, such as most elements' outer s, or in no orbital, as between the atoms. Most metals' empty p shells aren't projected on, so their neighbours' counts and shares take in part of that weight.", "These states are calculated without spin–orbit coupling, which would split Bi 6p and Pt 5d."], "values": {"filled_shells": {"Pd 4d": {"electrons_per_atom": 9.3, "centre_eV": -2.78, "lower_mark_eV": -4.8, "upper_mark_eV": -1.2}, "Pt 5d": {"electrons_per_atom": 9.1, "centre_eV": -3.12, "lower_mark_eV": -5.1, "upper_mark_eV": -1.0}, "Bi 6s": {"electrons_per_atom": 1.8, "centre_eV": -11.11, "lower_mark_eV": -12.5, "upper_mark_eV": -3.6}, "Bi 6p": {"electrons_per_atom": 3.0, "centre_eV": -3.8, "lower_mark_eV": -6.1, "upper_mark_eV": -0.8}}, "states_at_the_fermi_level_per_eV_per_atom": 0.45, "mean_states_per_eV_per_atom_in_ranges_from_the_fermi_level": {"−1.5 to 0 eV": 0.85, "−0.3 to 0 eV": 0.49, "0 to 0.3 eV": 0.47, "0 to 1.5 eV": 0.44}, "shares_at_the_fermi_level_percent": {"Pt 5d": 33, "Bi 6p": 30, "Pd 4d": 21, "Bi 6s": 3, "the rest": 13}, "states_at_the_fermi_level_per_eV_per_atom_of_its_element": {"Pd 4d": 0.28, "Pt 5d": 0.45, "Bi 6s": 0.041, "Bi 6p": 0.41}}, "structure": {"cell": {"a": 9.124, "b": 4.025, "c": 6.864, "beta": 104.48}, "sites": [["Pd", "4i", 0.0955, 0, 0.2046], ["Pt", "4i", 0.3737, 0, 0.076], ["Bi", "4i", 0.1777, 0, 0.6727]], "relaxed_in": "r²SCAN", "starting_structure": "a calculated one from the Alexandria database"}, "ground_state": {"method": "r²SCAN", "program": "our DFT code", "energy_above_hull_meV_per_atom": 43, "magnetic_order": "none"}, "notes_on_the_results": {"notes": ["Within 1.5 eV of the Fermi level the density of states, per eV and atom and averaged over about 0.1 eV, is highest (1.50) at the lower end of that range. Within 1.5 eV of the Fermi level it is lowest (0.41) at +0.70 eV."]}, "run_times": {"this_property": ["Our DFT code, r²SCAN single point with density of states (6 atoms, 600 k-points, 3,240-point k-mesh for the density of states): 21 s on 16 vCPUs (AMD EPYC)."]}}